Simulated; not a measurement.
{"formula": "Cs2NaAgF6", "space_group": "Fm-3m", "property": "lattice thermal conductivity", "of": {"temperature_K": 600}, "method": {"name": "the phonons' Boltzmann equation with three-phonon, four-phonon and isotope scattering but none by spins, and wave-like tunnelling between branches, on forces from r²SCAN", "program": "The DFT code, phono3py 4.13 and FourPhonon 1.3, with our own scripts for the force constants", "known_error": "In our tests near 300 K, some in PBEsol, crystals that were too anharmonic for this method or had imaginary modes came out at 0.3 to 4 times the measured value."}, "notes": ["The crystal is taken as perfectly ordered, and any mixing of its elements on one kind of site, as in a solid solution, would usually lower the conductivity, and greatly if their masses differ widely.", "Wavevectors q are in the reciprocal axes of the conventional cell.", "The remaining notes are on the crystal's structure and ground state.", "r²SCAN can choose the wrong magnetic order, or give one to a crystal that really has none."], "caution": "Some of these results are doubtful; see the notes after them.", "structure": {"cell": {"a": 8.846}, "sites": [["Cs", "8c", 0.25, 0.25, 0.25], ["Na", "4a", 0, 0, 0], ["Ag", "4b", 0.5, 0.5, 0.5], ["F", "24e", 0.2635, 0, 0]], "relaxed_in": "r²SCAN", "starting_structure": "a calculated one from the Open Quantum Materials Database"}, "values": {"conductivity_W_per_m_K": null}, "ground_state": {"method": "r²SCAN", "program": "dft", "energy_above_hull_meV_per_atom": 0, "magnetic_order": "antiferromagnetic"}, "notes_on_the_results": {"notes": ["The conductivity isn't settled, since in displacements as large as thermal motion's at 600 K the cubic forces are 41.4% of the harmonic ones, and we trust force constants of the lattice at rest only up to 30%. The fitted force constants give no imaginary phonon.", "Its phonons' widths are on average 15.9% of their frequencies, counting none as over 100%, where we trust this perturbation theory only up to 8%. Without four-phonon scattering, whose calculated rates are unsure once they are so high, the mean width would be 8.8%. The solution itself came to 0.79 W/(m K), as a mean over directions. That and the figures below may be far off, and count as no values. In our tests, crystals that were too anharmonic mostly came out at 0.4 to 0.9 times their measured conductivities, but CuI at 4 times. The force constants were fitted to the forces in 26 randomly displaced supercells, with Born charges found by perturbation theory with PBEsol+U, on the crystal as relaxed in that, with a U of 5 eV on Ag.", "The forces are those of the antiferromagnetic state that was calculated, at 0 K. Its spins then have less symmetry than the crystal, so the fit averages the force constants over their domains, and misses the harmonic forces by 0.8%. Heat that the spins carry is left out, and so is their scattering of phonons. That scattering would lower the lattice's part, above all where the spins are disordered. In our test at 300 K, MnF₂, MnO and MnTe, and NiO and Fe₂O₃ with a U, came out at 0.7 to 1.4 times their measured conductivities, but Cr₂O₃ at 3.4 times.", "The heat capacity is 2.34 MJ/(m³ K). In displacements as large as classical thermal motion's, the cubic forces are 41% of the harmonic ones. The strongest bonds set that figure, which says little of a loosely held atom. Over all the modes, most of which carry little heat, the phonons' widths are on average 15.9% of their frequencies, and would be 8.8% without four-phonon scattering. Four-phonon collisions make 20% of the scattering of those that carry the heat.", "Half of the heat is carried by phonons below 36 cm⁻¹, and nine tenths below 78, in a spectrum that reaches 453 and whose widest gap runs from 239 to 348. Half is carried by free paths of over 8.8 nm, in modes that hold 0.63% of the heat capacity. Half is carried by phonons that are faster than 2.0 km/s, and half by those that live longer than 4.0 ps. These medians follow whichever modes still carry the heat, so more scattering can raise them.", "By frequency, in steps of 20 cm⁻¹ from zero, the shares of the heat are 17, 40, 25, 9, 3, 2 and 0%, with 5% above 140. By branch, counted from the lowest at each wavevector, the first 6 carry 26, 29, 32, 1, 1 and 2%, and the other 24 together 9%.", "These are the 8 modes with the largest shares of the heat on this mesh of 729 wavevectors, each with its number of equivalent wavevectors, its frequency, speed and lifetime, and their joint share: branch 3 at q = (1/9, 1/9, 1/9), ×8, 27 cm⁻¹, 3.6 km/s, 10 ps, 11.3%; branch 3 at q = (2/9, 0, 0), ×6, 30 cm⁻¹, 3.5 km/s, 7.2 ps, 5.1%; branch 2 at q = (2/9, 0, 0), ×6, 18 cm⁻¹, 2.1 km/s, 20 ps, 5.1%; branch 1 at q = (2/9, 0, 0), ×6, 18 cm⁻¹, 2.1 km/s, 20 ps, 5.1%; branch 3 at q = (2/9, 2/9, 0), ×12, 43 cm⁻¹, 3.3 km/s, 4.0 ps, 4.2%; branch 3 at q = (1/3, 1/9, 1/9), ×24, 49 cm⁻¹, 3.0 km/s, 2.5 ps, 4.2%; branch 2 at q = (1/3, 1/9, 1/9), ×24, 29 cm⁻¹, 2.0 km/s, 5.6 ps, 3.9%; branch 1 at q = (1/3, 1/9, 1/9), ×24, 29 cm⁻¹, 2.0 km/s, 5.3 ps, 3.7%. The modes nearest Γ also stand for the longer waves that the mesh misses, so their shares, and those of the lowest frequencies, depend on the mesh. The four-phonon rates are sampled at random, so the lifetime and share of a mode that is scattered mostly that way can be far off.", "It would be 20% higher without four-phonon scattering, the same with one isotope of each element, and the same by relaxation times, which treat every collision as resisting the flow. Tunnelling between modes gives 29% of it, or 0.23 W/(m K), which is left out of the shares of the heat above. Our own correction for the longest sound waves, which phono3py's mesh samples poorly, gives 12% of the conductivity. In grains of 100 nm, whose walls scatter every phonon, it is 0.71 W/(m K), or 90% as much. That includes 0.23 W/(m K) of tunnelling, which was calculated again with the walls' scattering added to the modes' widths. Of the heat in those grains, tunnelling aside, half is carried below 38 cm⁻¹ and nine tenths below 93, and the lowest three branches carry 85%. Tunnelling isn't calculated again for the mean values without four-phonon scattering and with one isotope of each element, but is held at 0.23 W/(m K).", "By the fitted force constants, the lowest optical mode at Γ is 75 cm⁻¹, with 99% of its kinetic energy on Cs; and the lowest mode of the waves that double the cell, at L, is 53 cm⁻¹, moving the atoms mostly across the wavevector, with 67% of its kinetic energy on Cs, 17% on Ag and 16% on F. A mode can be low because its atoms are heavy, so these shares needn't show which atom is held most loosely.", "At 600 K its phonons are strongly damped. Heat then also shifts their frequencies, which is left out, and can change the value by a third or more.", "A separate calculation of its harmonic spectrum, by frozen waves, found no imaginary mode at its own wavevectors.", "The remaining notes are on the crystal's structure and ground state.", "Without a U, the gap in r²SCAN of a compound with moments on an open d shell can be several times too narrow."]}, "run_times": {"this_property": ["Drawing of randomly displaced supercells: 1 s on 4 vCPUs (AMD EPYC).", "r²SCAN single point, 30 runs (spin-polarised): from 13 s (80 atoms, 4 k-points) to 5.2 min (100 atoms, 6 k-points) on 16 vCPUs, summing to 31 min.", "PBEsol+U single point, 2 runs (20 atoms, spin-polarised): 16 s (36 k-points) and 25 s (108 k-points) on 4 vCPUs (Intel Xeon).", "PBEsol+U relaxation (20 atoms, 36 k-points, spin-polarised, 5 steps): 22 s on 16 vCPUs (Intel Xeon).", "PBEsol+U single point with band energies, 2 runs (20 atoms, 108 k-points, spin-polarised): 12 s (bands at 12 k-points) and 23 s (bands at 44 k-points) on 16 vCPUs (Intel Xeon).", "PBEsol+U DFPT permittivity and Born charges with their ground state (20 atoms, 64 k-points, further k-points of its own for the field's response, spin-polarised): 34 s on 16 vCPUs (Intel Xeon).", "phono3py and FourPhonon, phonon Boltzmann transport with three-phonon scattering and randomly sampled four-phonon processes, after a fit of force constants to given forces (10 atoms, 729 three-phonon q-points): 44 s on 16 vCPUs (Intel Xeon).", "Together these used 8.8 vCPU-hours."]}}